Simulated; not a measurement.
{"formula": "La5Zn2Ga", "space_group": "I4/mcm", "property": "electric field gradients and quadrupole couplings", "method": {"name": "r²SCAN", "program": "dft", "known_error": "These runs use the DFT code's usual PAW data, as the ground state did."}, "notes": ["The gradients are for atoms at rest. Vzz is the tensor's principal value of largest size. A coupling is the size of eQVzz/h, for the isotope's tabulated quadrupole moment Q (Stone, IAEA, INDC(NDS)-0833, 2021). A site's number counts its element's sites in the structure's order.", "The gradients are those of the magnetic state, whose order, uneven filling of the orbitals or slight distortion can give a site a gradient or an asymmetry that the structure's symmetry forbids. Where it makes a site's atoms differ, the largest is given. An NQR line leaves out the hyperfine field of that order, which would split it."], "caution": "Some of these results are doubtful; see the notes after them.", "structure": {"cell": {"a": 7.846, "c": 15.455}, "sites": [["La", "4c", 0, 0, 0], ["La", "16l", 0.1723, 0.6723, 0.153], ["Zn", "8h", 0.3852, 0.8852, 0], ["Ga", "4a", 0, 0, 0.25]], "relaxed_in": "r²SCAN", "starting_structure": "a calculated one from the Alexandria database"}, "values": {"sites": {"La1": {"Vzz_1e21_V_per_m2": 7.75, "asymmetry": 0.0, "isotope": "139La", "quadrupole_coupling_size_MHz": 38.6, "highest_NQR_line_MHz": 8.27}, "La2": {"Vzz_1e21_V_per_m2": -5.45, "asymmetry": 0.96, "isotope": "139La", "quadrupole_coupling_size_MHz": 27.2, "highest_NQR_line_MHz": 5.24}, "Zn": {"Vzz_1e21_V_per_m2": 2.73, "asymmetry": 0.55, "isotope": "67Zn", "quadrupole_coupling_size_MHz": 8.05, "highest_NQR_line_MHz": 2.3}, "Ga": {"Vzz_1e21_V_per_m2": 3.14, "asymmetry": 0.0, "Vzz_axis": "along c", "isotope": "69Ga", "quadrupole_coupling_size_MHz": 13.0, "highest_NQR_line_MHz": 6.49}}}, "ground_state": {"method": "r²SCAN", "program": "dft", "energy_above_hull_meV_per_atom": 31, "magnetic_order": "ferromagnetic", "kind_of_order_is_decided_in_this_method": false}, "notes_on_the_results": {"notes": ["By Löwdin's projections in the DFT code, Ga's p orbital along the axis of Vzz holds 0.83 electrons, and the two across it 0.83 each on average. These counts move charge from anions to cations, so they compare only between sites with like neighbours, and to about 0.03 electron. In our tests an imbalance of under 0.2 electron followed the gradient poorly.", "At La1, La2 and Zn, a coarser mesh of k-points may change the gradient by up to a quarter, or by 0.04 × 10²¹ V/m² where it is small.", "Where the asymmetry is near 1, Vzz's sign and axis say little.", "The remaining notes are on the crystal's structure and ground state.", "The magnetic order is undecided, since a rougher run with opposed spins, which are slight within the atomic spheres, ended near or below parallel spins and wasn't followed up. DFT often gives a metal weak moments that the real one lacks, so this one's may not be real."]}, "run_times": {"this_property": ["r²SCAN single point with electric field gradients (16 atoms, 432 k-points, spin-polarised): 1.8 min on 16 vCPUs (Intel Xeon).", "r²SCAN single point with electric field gradients on a coarser k-mesh as a check (16 atoms, 200 k-points, spin-polarised): 2.5 min on 4 vCPUs (Intel Xeon).", "r²SCAN single point, 2 runs (16 atoms, 200 k-points, spin-polarised): 53 s to 1.7 min each on 16 vCPUs (AMD EPYC).", "Together these used 80 vCPU-minutes."]}}